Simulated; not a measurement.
{"subject": "InGaZnO₄ with Ti on 25% of the In sites (3.1×10²¹ cm⁻³)", "series": ["Dopants on 25% of the In sites of InGaZnO₄ (3.1×10²¹ cm⁻³)", "Ti on In in InGaZnO₄"], "host": {"name": "InGaZnO₄", "space_group": "R3m", "conventional_vectors_ang": {"a": [-1.655, 2.867, 0.0], "b": [3.311, 0.0, 0.0], "c": [0.0, 0.0, -25.765]}, "about": "Its lattice was relaxed beforehand in our DFT code, with r²SCAN. It's a crystal with its Ga and Zn in separate layers. Real IGZO has those mixed, and in transistors is mostly amorphous.", "conduction_edge_at": "Γ", "valence_edge_at": "0.33 of the way from Γ to Z"}, "cell": {"about": "One neutral dopant in a periodic cell with the undoped lattice, so the dopants form an ordered array, all of them substitutional, with no pairs, clusters or compensating defects. It doesn't show whether so much can be dissolved, or how much of it would be active in a real sample. In particular, one neutral dopant can't form a negative DX centre by taking another's electron.", "formula": "Zn4In3Ga4O16Ti", "nearest_dopants_apart_ang": 6.6, "vectors_ang": [[-3.311, 5.734, 0.0], [6.621, 0.0, 0.0], [0.0, -3.823, -8.588]]}, "structure": {"method": "r²SCAN in VASP 6.6.1 (our patched build), on a k-mesh of 4×4×4, shifted off Γ, with our own optimiser. PBEsol first relaxed 6 starts with no symmetry in a cell of 63 atoms: the dopant on its site, with its neighbours moved out or in, with a bond broken in either of two ways, and shaken. r²SCAN then relaxed the lowest few there, each with the symmetry that it nearly had, and the best once more with no symmetry and a bond stretched. The lowest, and up to three others that might be lower at this concentration, were then relaxed in this cell. A form with less symmetry is taken only if it's lower by about 0.03 eV. In r²SCAN, a dopant whose valence differs from the replaced atom's began with a moment, and unless one is given lost it, or was lower without it. A hybrid's own relaxation, which wasn't run, might trap a carrier that this leaves free. On a k-mesh of 6×6×6, shifted off Γ, the best form's forces were large, so it was relaxed again there.", "site": "In site, beside 6 O", "point_group": "3m", "keeps_the_site's_symmetry": true, "dopant's_move_ang": 0.02, "bonds_ang": ["O 2.075", "O 2.075", "O 2.075", "O 2.097", "O 2.097", "O 2.097"], "moment_bohr_magnetons": 0.8, "the_replaced_atom's_bonds_ang": ["O 2.185", "O 2.185", "O 2.185", "O 2.191", "O 2.191", "O 2.191"], "atoms_near_the_dopant_ang": ["Ti 0.000 0.000 0.000", "O 0.000 -1.817 1.001", "O 1.574 0.909 1.001", "O -1.574 0.909 1.001", "O 1.564 -0.903 -1.065", "O -1.565 -0.903 -1.065", "O 0.000 1.806 -1.065", "O 0.000 0.000 -3.151"]}, "lattice_strain": {"method": "r²SCAN in VASP 6.6.1 (our patched build): the doped cell's stress, less the undoped cell's and corrected for the plane waves' cutoff and the forces left on its atoms, over the host's stiffness. This is the strain that would free the cell, to first order, averaged over the dopant's orientations. It includes the free carriers' own effect. The bands below are at the undoped lattice, and the gap's further change is the undoped host's under this strain, in r²SCAN.", "known_error": "Against measured lattices, for 17 dopants in Si, Ge, diamond, GaAs, GaSb and two oxides, the median error in the strain over the dopants' density was 0.25 Å³, or 9%, with every sign right, which passed our check. In those oxides, Nb's in SrTiO₃ was 1% too large, and Sn's in In₂O₃ 37% too small. It has no layered host. ", "mean_linear_strain_percent": -0.406, "by_axis_percent": {"across c": -0.494, "along c": -0.231}, "linear_strain_over_the_dopants'_density_ang3": -1.33, "gap's_further_change_eV": 0.043}, "bands": {"method": "Each method is a self-consistent run in VASP 6.6.1 (our patched build) on the structure above, with a Gaussian smearing of 0.08 eV and no spin–orbit coupling. Our own script unfolds its orbitals by projecting them on the host's Bloch states. A doped cell's band edge is where most of the weight of the host's edge state has gone, so the dopant's own states may lie in the gap beyond it. Where the dopant splits degenerate states, an edge or valley is the mean of those that fold onto one k-point of the cell. Changes are from the same cell with no dopant, and an edge's own shift is against the mean potential at the cores of the host's atoms beyond the dopant's neighbours. A share on an atom is that of the weight within all the atoms' spheres. Carriers count as free where over half of their orbital (or 35%, if that gives a whole number of them) lies on the host's few states nearest the edge, or nearly all on its nearest dozen, and the edge itself holds some. Two filled orbitals that share one such state evenly count as one. The plane waves reach 430 eV, with the PAW files Ga_d_GW, In_d_GW, O_GW, Ti_sv and Zn_GW. The undoped host's Fermi surface for that many carriers comes from fine k-meshes of its primitive cell, in the same method, at 0 K, and gives the rigid bands' values. The unfolded band's shift and slope at 1 or 2 pairs of k-points then give the values with the dopant, and those with the same carriers in a uniform background in its place. Those points lie away from the array's Bragg planes, on HSE06's surface for the nearest of 0.5, 1, 2 or 3 carriers in the cell. An ordered array also slows an orbital just by mixing in the host's states that it folds nearby, as a random alloy wouldn't. So the slope is divided by that which the same mixture of up to 14 of the nearest would have in the rigid bands. The Fermi level and the edges keep the array's repulsion between those states, except among nearly level ones, whose mean is taken. The optical mass is ne²/ε₀ωp², with ωp unscreened, so a measured plasma edge lies lower by about √ε∞. It has no enhancement by phonons. None of these functionals has the carriers' dynamical screening, which narrows a real doped crystal's gap, and only the hybrid has part of their exchange. The absorption edge is the lowest vertical transition that the carriers don't block, whether or not it's allowed, with no excitons or band tails. The band that holds no carriers is taken to shift as its edge does. The array folds host states near the conduction edge onto each other, and the dopant's self-consistent potential mixes them. The scattering potential is the root-mean-square matrix element between those that first become nearly level, about 2.69 eV from the edge and 1.12 Å⁻¹ apart, times the cell's volume. Where a second band is nearly level at the same wavevector, the mean includes the element with it too, which may be zero by symmetry. In the Born approximation the rate of scattering between them goes as its square. It isn't a mobility, and says nothing of scattering between other states. It's left out where the dopant mixes them strongly with further levels. Levels are from the doped cell's valence edge, and their ranges are over the k-points that were run. The dopant's own are the states with over a quarter of their weight on it, within the energies that were looked at.", "known_error": "The masses missed our check against measured plasma energies: for 10 pairs of host and dopant, HSE06's median error was 32%, and the meta-GGAs' 19 to 34%. In HSE06, Mo in In₂O₃ got no mass, and counts as a miss. P in Ge was within 1%, Sn in In₂O₃ about 10% too light, C in GaAs 45% too heavy, and Nb in SrTiO₃ 65% too light. Two labs' masses for Al in ZnO themselves differ by a factor of 1.8. The rise of the absorption edge, or of the Fermi level over the valence edge, missed our check: for 10 donors in oxides and GaN, HSE06's was always above the measured one, by a median of 0.24 eV, or 82%, and the meta-GGAs' by 0.23 to 0.29 eV. It had the right order in 39 of the 41 pairs of one lab's samples that differ by over 0.05 eV. The gap's narrowing by carriers missed our check: for Si in β-Ga₂O₃ and Zn in GaAs, HSE06 gave only about 12% of that inferred from measurements, and the meta-GGAs about 5%. Which of a dopant's carriers are bound, and its own levels, weren't checked against measurements, and one dopant in a cell can't be a mixture of charge states. Mo on 6.25% of In₂O₃'s In sites has no free electrons here in HSE06, though measured Mo-doped films have 2 to 5×10²⁰ cm⁻³. In our tests on F in ZnO and Al in Si, a cutoff of 620 eV with finer grids moved the meta-GGAs' change of gap, Fermi level and mass by at most 1%. For Al in 54 atoms of Si, a finer k-mesh moved HSE06's by 3%, 1% and under 1%. The array's shape matters. For 147 dopants in two shapes of cell, scaled to one concentration, r²SCAN's change of gap differed by a median of 0.012 eV (28% of it), and for one in ten by over 0.04 eV, or more than its own size. Between two shapes of cell, for 120 donors and acceptors in r²SCAN, the dopant's effect on the Fermi level differed by a median of 0.006 eV (2% of its depth), and for one in ten by over 0.04 eV (9%). Its effect on the mass differed by under 4% of the mass for nine in ten. ", "HSE06, a screened hybrid": {"k_mesh": "3×3×3, through Γ", "spin": "It was started with a moment, and the array's moments are all parallel. An edge's level is the two spins' mean.", "outcome": "It gives no free carriers.", "moment_bohr_magnetons": {"cell": 1.0, "in_the_dopant's_sphere": 0.89, "in_its_neighbours'": -0.03}, "undoped_gap_eV": 2.996, "gap_change_eV": 0.289, "conduction_edge": {"shift_eV": 0.303, "weight_kept_percent": 89, "on_the_dopant_percent": 4.6, "minority_spin_over_majority_eV": -0.025}, "valence_edge": {"shift_eV": 0.014, "weight_kept_percent": 98, "on_the_dopant_percent": 0.1, "minority_spin_over_majority_eV": 0.0}, "gap_between_the_cell's_filled_and_empty_bands_at_the_k_points_run_eV": 0.537, "conduction_band_at_the_level_that_one_electron_for_each_dopant_would_reach": {"slope_over_the_undoped_band's": 0.91, "at_each_pair_of_k_points": [0.88, 0.93], "with_only_the_seven_nearest_put_down_to_the_array": 0.9, "with_the_array's_own_slowing": 0.87, "weight_kept_percent": 88, "on_the_dopant_percent": 5.3, "mostly_in_its_shell": "d", "on_the_replaced_atom_when_undoped_percent": 5.7}, "impurity_bands_in_the_gap": [{"spin": "majority", "mean_eV": 2.68, "range_eV": [2.54, 2.74], "filled_percent": 100, "on_the_dopant_percent": 87, "on_its_neighbours_percent": 6, "can_hold_electrons": 1}], "dopant's_own_levels": [{"shell": "d", "lies": "in the gap", "spin": "majority", "mean_eV": 2.68, "range_eV": [2.54, 2.74], "filled_percent": 100, "on_the_dopant_percent": 87}, {"shell": "d", "lies": "in the conduction band", "spin": "majority", "mean_eV": 5.79, "range_eV": [5.59, 5.93], "filled_percent": 0, "on_the_dopant_percent": 78}, {"shell": "d", "lies": "in the conduction band", "spin": "minority", "mean_eV": 6.21, "range_eV": [5.96, 6.41], "filled_percent": 0, "on_the_dopant_percent": 67}], "energies_looked_at_eV": [-1.2, 6.8], "notes": ["The cell's own gap is narrower than that between these edges, since other states lie between them."]}, "r²SCAN, a meta-GGA": {"k_mesh": "6×6×6, shifted off Γ", "spin": "It was started with a moment, and the array's moments are all parallel. An edge's level is the two spins' mean.", "outcome": "States that aren't host-like lie at the Fermi level and pin it, so each dopant gives about 0.17 free electrons to the host's conduction band, or 5.2×10²⁰ cm⁻³. That is our estimate of what the band holds once it has one Fermi level with those states, whose own levels are held fixed. The run's coarse k-mesh counts 0.19. It's more sensitive still to the dopant's bonds, which are r²SCAN's in every method. ", "moment_bohr_magnetons": {"cell": 0.8, "in_the_dopant's_sphere": 0.71, "in_its_neighbours'": -0.04}, "undoped_gap_eV": 1.748, "gap_change_eV": 0.215, "conduction_edge": {"shift_eV": 0.236, "weight_kept_percent": 91, "on_the_dopant_percent": 3.6, "minority_spin_over_majority_eV": 0.037}, "valence_edge": {"shift_eV": 0.021, "weight_kept_percent": 98, "on_the_dopant_percent": 0.1, "minority_spin_over_majority_eV": 0.0}, "free_electrons": {"with_the_dopant": {"fermi_level_above_the_conduction_edge_eV": 0.748, "fermi_level_above_the_valence_edge_eV": 2.711, "absorption_edge's_rise_eV": 0.965}, "undoped_with_rigid_bands": {"fermi_level_above_the_conduction_edge_eV": 0.814, "absorption_edge's_rise_eV": 0.816, "optical_mass_in_electron_masses": 0.358, "optical_mass_by_axis": {"across c": 0.358, "along c": 0.359}, "unscreened_plasma_energy_eV": 1.42, "states_at_the_fermi_level_per_eV_cm3": 1.2e+21}}, "conduction_band_at_the_level_that_0.5_electrons_for_each_dopant_would_reach": {"slope_over_the_undoped_band's": 0.9, "with_only_the_seven_nearest_put_down_to_the_array": 0.89, "with_the_array's_own_slowing": 0.87, "weight_kept_percent": 89, "on_the_dopant_percent": 5.7, "mostly_in_its_shell": "d", "on_the_replaced_atom_when_undoped_percent": 6.2}, "scattering_potential_for_electrons_eV_ang3": 40.0, "dopant's_own_levels": [{"shell": "d", "lies": "in the conduction band", "spin": "majority", "mean_eV": 2.66, "range_eV": [2.3, 2.73], "filled_percent": 80, "on_the_dopant_percent": 84}, {"shell": "d", "lies": "in the conduction band", "spin": "majority", "mean_eV": 3.46, "range_eV": [3.27, 3.57], "filled_percent": 0, "on_the_dopant_percent": 78}, {"shell": "d", "lies": "in the conduction band", "spin": "majority", "mean_eV": 3.59, "range_eV": [3.44, 3.71], "filled_percent": 0, "on_the_dopant_percent": 83}, {"shell": "d", "lies": "in the conduction band", "spin": "minority", "mean_eV": 3.89, "range_eV": [3.62, 4.01], "filled_percent": 0, "on_the_dopant_percent": 72}, {"shell": "d", "lies": "in the conduction band", "spin": "minority", "mean_eV": 4.94, "range_eV": [3.82, 6.87], "filled_percent": 0, "on_the_dopant_percent": 61}], "energies_looked_at_eV": [-1.2, 5.5], "notes": ["The sampled k-points lie too far beyond this Fermi surface to give a mass with the dopant."]}, "TASK, a meta-GGA made for band gaps": {"k_mesh": "6×6×6, shifted off Γ", "spin": "It was started with a moment, and the array's moments are all parallel. An edge's level is the two spins' mean.", "outcome": "States that aren't host-like lie at the Fermi level and pin it, so each dopant gives about 0.06 free electrons to the host's conduction band, or 1.8×10²⁰ cm⁻³. That is our estimate of what the band holds once it has one Fermi level with those states, whose own levels are held fixed. The run's coarse k-mesh counts 0.04. It's more sensitive still to the dopant's bonds, which are r²SCAN's in every method. ", "moment_bohr_magnetons": {"cell": 0.95, "in_the_dopant's_sphere": 0.89, "in_its_neighbours'": -0.1}, "undoped_gap_eV": 2.669, "gap_change_eV": 0.222, "conduction_edge": {"shift_eV": 0.23, "weight_kept_percent": 73, "on_the_dopant_percent": 13.0, "split_in_the_majority_spin_between": [{"shift_eV": 0.172, "weight_percent": 73}, {"shift_eV": 0.514, "weight_percent": 22}], "minority_spin_over_majority_eV": 0.116}, "valence_edge": {"shift_eV": 0.008, "weight_kept_percent": 98, "on_the_dopant_percent": 0.1, "minority_spin_over_majority_eV": 0.0}, "free_electrons": {"with_the_dopant": {"fermi_level_above_the_conduction_edge_eV": 0.377, "fermi_level_above_the_valence_edge_eV": 3.269, "absorption_edge's_rise_eV": 0.6}, "undoped_with_rigid_bands": {"fermi_level_above_the_conduction_edge_eV": 0.4, "absorption_edge's_rise_eV": 0.401, "optical_mass_in_electron_masses": 0.324, "optical_mass_by_axis": {"across c": 0.323, "along c": 0.324}, "unscreened_plasma_energy_eV": 0.886, "states_at_the_fermi_level_per_eV_cm3": 7.6e+20}}, "conduction_band_at_the_level_that_one_electron_for_each_dopant_would_reach": {"slope_over_the_undoped_band's": 0.87, "at_each_pair_of_k_points": [0.84, 0.89], "with_only_the_seven_nearest_put_down_to_the_array": 0.86, "with_the_array's_own_slowing": 0.82, "weight_kept_percent": 78, "on_the_dopant_percent": 13.0, "mostly_in_its_shell": "d", "on_the_replaced_atom_when_undoped_percent": 5.8}, "dopant's_own_levels": [{"shell": "d", "lies": "in the conduction band", "spin": "majority", "mean_eV": 3.2, "range_eV": [2.87, 3.26], "filled_percent": 96, "on_the_dopant_percent": 88}, {"shell": "d", "lies": "in the conduction band", "spin": "majority", "mean_eV": 4.2, "range_eV": [4.05, 4.34], "filled_percent": 0, "on_the_dopant_percent": 85}, {"shell": "d", "lies": "in the conduction band", "spin": "minority", "mean_eV": 5.9, "range_eV": [4.79, 7.81], "filled_percent": 0, "on_the_dopant_percent": 63}, {"shell": "d", "lies": "in the conduction band", "spin": "majority", "mean_eV": 6.05, "range_eV": [5.22, 6.74], "filled_percent": 0, "on_the_dopant_percent": 60}], "energies_looked_at_eV": [-1.2, 6.4], "notes": ["The sampled k-points lie too far beyond this Fermi surface to give a mass with the dopant."]}, "LAK, a meta-GGA made for gaps and bonding": {"k_mesh": "6×6×6, shifted off Γ", "spin": "It was started with a moment, and the array's moments are all parallel. An edge's level is the two spins' mean.", "outcome": "States that aren't host-like lie at the Fermi level and pin it, so each dopant gives about 0.12 free electrons to the host's conduction band, or 3.7×10²⁰ cm⁻³. That is our estimate of what the band holds once it has one Fermi level with those states, whose own levels are held fixed. The run's coarse k-mesh counts 0.14. It's more sensitive still to the dopant's bonds, which are r²SCAN's in every method. ", "moment_bohr_magnetons": {"cell": 0.84, "in_the_dopant's_sphere": 0.75, "in_its_neighbours'": -0.03}, "undoped_gap_eV": 1.981, "gap_change_eV": 0.216, "conduction_edge": {"shift_eV": 0.233, "weight_kept_percent": 88, "on_the_dopant_percent": 5.3, "split_in_the_majority_spin_between": [{"shift_eV": 0.21, "weight_percent": 88}, {"shift_eV": 0.711, "weight_percent": 7}], "minority_spin_over_majority_eV": 0.046}, "valence_edge": {"shift_eV": 0.017, "weight_kept_percent": 98, "on_the_dopant_percent": 0.1, "minority_spin_over_majority_eV": 0.0}, "free_electrons": {"with_the_dopant": {"fermi_level_above_the_conduction_edge_eV": 0.603, "fermi_level_above_the_valence_edge_eV": 2.8, "absorption_edge's_rise_eV": 0.82}, "undoped_with_rigid_bands": {"fermi_level_above_the_conduction_edge_eV": 0.65, "absorption_edge's_rise_eV": 0.652, "optical_mass_in_electron_masses": 0.339, "optical_mass_by_axis": {"across c": 0.339, "along c": 0.34}, "unscreened_plasma_energy_eV": 1.22, "states_at_the_fermi_level_per_eV_cm3": 1e+21}}, "conduction_band_at_the_level_that_0.5_electrons_for_each_dopant_would_reach": {"slope_over_the_undoped_band's": 0.91, "with_only_the_seven_nearest_put_down_to_the_array": 0.91, "with_the_array's_own_slowing": 0.88, "weight_kept_percent": 90, "on_the_dopant_percent": 4.5, "mostly_in_its_shell": "d", "on_the_replaced_atom_when_undoped_percent": 6.1}, "dopant's_own_levels": [{"shell": "d", "lies": "in the conduction band", "spin": "majority", "mean_eV": 2.74, "range_eV": [2.47, 2.91], "filled_percent": 85, "on_the_dopant_percent": 84}, {"shell": "d", "lies": "in the conduction band", "spin": "majority", "mean_eV": 3.73, "range_eV": [3.55, 3.83], "filled_percent": 0, "on_the_dopant_percent": 81}, {"shell": "d", "lies": "in the conduction band", "spin": "majority", "mean_eV": 3.86, "range_eV": [3.72, 4.12], "filled_percent": 0, "on_the_dopant_percent": 84}, {"shell": "d", "lies": "in the conduction band", "spin": "minority", "mean_eV": 4.2, "range_eV": [3.87, 4.34], "filled_percent": 0, "on_the_dopant_percent": 68}, {"shell": "d", "lies": "in the conduction band", "spin": "minority", "mean_eV": 5.27, "range_eV": [4.12, 7.43], "filled_percent": 0, "on_the_dopant_percent": 60}], "energies_looked_at_eV": [-1.1, 5.7], "notes": ["The sampled k-points lie too far beyond this Fermi surface to give a mass with the dopant."]}, "agreement": "The methods disagree on the number of free carriers. At the undoped lattice the gap widens in HSE06, r²SCAN, TASK and LAK."}, "run_times": ["PBEsol relaxation of a doped cell in VASP, 6 runs (63 atoms): 490 to 1,572 s each on 8 vCPUs (AMD EPYC, Intel Xeon).", "r²SCAN relaxation of a doped cell in VASP, 11 runs (28 to 63 atoms): 833 to 7,821 s each on 32 vCPUs (AMD EPYC, Intel Xeon).", "r²SCAN relaxation of a doped cell in VASP (28 atoms): 1,582 s on 16 vCPUs (AMD EPYC).", "r²SCAN stress of the doped cell in VASP, 2 runs (28 atoms): 1,435 to 1,588 s each on 16 vCPUs (Intel Xeon).", "r²SCAN stress of the undoped cell in VASP (28 atoms): 1,023 s on 16 vCPUs (AMD EPYC).", "r²SCAN bands of the doped cell in VASP (28 atoms): 766 s on 16 vCPUs (AMD EPYC).", "r²SCAN bands of the undoped cell in VASP (28 atoms): 723 s on 16 vCPUs (AMD EPYC).", "TASK bands of the doped cell in VASP (28 atoms): 906 s on 16 vCPUs (AMD EPYC).", "TASK bands of the undoped cell in VASP (28 atoms): 800 s on 16 vCPUs (Intel Xeon).", "LAK bands of the doped cell in VASP (28 atoms): 863 s on 16 vCPUs (AMD EPYC).", "LAK bands of the undoped cell in VASP (28 atoms): 566 s on 16 vCPUs (AMD EPYC).", "HSE06 bands of the doped cell in VASP (28 atoms): 5,795 s on 32 vCPUs (AMD EPYC).", "HSE06 bands of the undoped cell in VASP (28 atoms): 2,366 s on 32 vCPUs (AMD EPYC)."]}